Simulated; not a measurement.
{"formula": "Rb3CuCd2F9", "space_group": "C2/m", "property": "band gap", "method": {"name": "HSE06, without phonons or spin–orbit coupling", "program": "dft", "known_error": "In our tests on 44 magnetic insulators of 3d metals, HSE06 missed the measured gap, mostly an edge of absorption, by 0.7 eV on average, and was usually too wide."}, "notes": ["Whether the gap is direct is judged in the zone of the magnetic cell, which is twice as large as the crystal's primitive cell and folds its bands.", "Excitations within a partly filled d shell can absorb light far below this gap.", "The remaining notes are on the crystal's structure and ground state.", "r²SCAN can choose the wrong magnetic order, or give one to a crystal that really has none."], "structure": {"cell": {"a": 10.454, "b": 6.128, "c": 7.458, "beta": 91.44}, "sites": [["Rb", "2a", 0, 0, 0], ["Rb", "4i", 0.3369, 0, 0.3326], ["Cu", "2c", 0, 0, 0.5], ["Cd", "4i", 0.33, 0, 0.821], ["F", "2b", 0, 0.5, 0], ["F", "4e", 0.25, 0.25, 0], ["F", "4i", 0.1443, 0, 0.6594], ["F", "8j", 0.0876, 0.2424, 0.3461]], "relaxed_in": "r²SCAN", "starting_structure": "a calculated one from the Alexandria database"}, "values": {"band_gap_eV": 4.04, "gap_type": "indirect, but nearly direct", "least_direct_gap_eV": 4.05, "sizes_of_the_largest_moments_within_atomic_spheres_μB": {"Cu": 0.83}}, "ground_state": {"method": "r²SCAN", "program": "dft", "energy_above_hull_meV_per_atom": 12, "band_gap_eV": 0.95, "magnetic_order": "antiferromagnetic"}, "notes_on_the_results": {"notes": ["The remaining notes are on the crystal's structure and ground state.", "The crystal's relaxation began in space group P-3m1 with 15 atoms in the primitive cell, and didn't keep that symmetry."]}, "run_times": {"this_property": ["HSE06 single point with band energies (30 atoms, 24 k-points, bands at 3 k-points, spin-polarised): 46 s on 32 vCPUs (Intel Xeon)."]}}